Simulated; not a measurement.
{"subject": "Segregation of F as an interstitial to the metastable form of the coincidence interface of Al-terminated θ-CuAl2(001) with N-terminated WC-type TaN(0001)", "series": ["Guests as interstitials at the metastable form of the coincidence interface of Al-terminated θ-CuAl2(001) with N-terminated WC-type TaN(0001), in which the guest changes", "F as an interstitial at the interfaces of CuAl2 (θ phase), in which the other material or the faces that meet changes"], "method": "Plane-wave PAW r²SCAN, at a cutoff of 570 eV, with no spin–orbit coupling, zero-point energy or entropy. The periodic cell has 210 sites and one guest for every 1.08 nm² of the interface, 8.5 Å from its images. Its size is fixed, and its second interface, whose atoms are held, is 13.9 Å away across the CuAl2. The learned potential PET-MAD proposed forms at the interface from 66 starts. r²SCAN relaxed 7 of those forms, mostly the likeliest to be lowest. The perfect crystal, in a cell of 96 sites, was searched likewise. Throughout, the perfect crystal included, the guest is an added atom. It may prefer another sort of site, which isn't compared here. A guest beside a vacancy wasn't tried, and a large one may lie lower there. Nor was it tried on the sites of the TaN or inside that, where it may lie lower. Relaxations ran to 0.015 eV/Å, looser than the program's default, on 4 k-points with a Gaussian smearing of 0.25 eV. Each energy is a single point on 24 k-points, at a smearing of 0.15 eV, with a search for lower electronic states, extrapolated to no smearing. In those the program solves a few k-points and interpolates to the rest, which isn't its default, and the search's trials take a coarser mesh. The other cells' meshes are about as dense. The other methods are such single points on r²SCAN's lowest structures, scaled to their own volume of CuAl2: PBEsol (510 eV, lengths × 1.0011) and RPBE (510 eV, lengths × 1.0199). Neighbours are an element's atoms up to 1.25 times as far as its nearest. A Bader charge is left out where the program warned that the basins are ill-defined. A segregation energy is a form's energy less that of the guest's lowest form in the perfect crystal, so a negative one means that the interface binds it. Whether the guest would dissolve or precipitate isn't tested.", "known_errors": "In our tests on 6 cases at interfaces, twice the area moved the lowest segregation energy by 0.04 eV on average (8% of the mean size, and at most 0.11 eV), and the change in the work of separation by 0.07 eV on average (8% of the mean size, and at most 0.18 eV). Harder searches on other potentials found a form over 0.05 eV lower, in the bulk or at the interface, in none of 20 random cases, and on the faces in 4 of 20. None of those tests had a compound wire or SiO2. An added guest in a conducting compound has many forms. ", "lab_check": "Too few measurements could be compared to pass or fail our segregation energies at interfaces. Against the only one, a loosely measured enthalpy at Al's interface with Al₂O₃, r²SCAN bound the guest too weakly, by 57% of the measured size.", "clean_interface": {"method": "r²SCAN", "surface_cells_of_wire_and_partner": [3, 15], "angle_between_their_shortest_lattice_vectors_deg": 15.0, "wire_strain_percent": 0, "partner_principal_strains_percent": [0.1, -3.7], "wire_thickness_A": 13.9, "partner_thickness_A": 9.8, "wire_atoms_in_a_full_layer": 18, "wire_atoms_added_at_the_interface": 15, "wires_outer_layers": [{"atoms": 14, "spacing_from_the_partners_first_layer_A": 1.09}], "pairs_across_the_interface": {"Al-N": {"shortest_A": 1.87, "within_2.3_A": {"pairs_per_nm2": 38.9, "mean_A": 1.99}}, "Al-Ta": {"shortest_A": 2.94, "within_3.49_A": {"pairs_per_nm2": 38.9, "mean_A": 3.05}}, "Cu-N": {"shortest_A": 3.08}, "Cu-Ta": {"shortest_A": 4.49}}, "work_of_separation_J_m2": 5.51, "parted_face": "The faces keep the interface's own arrangement or number of atoms, so they aren't both perfect.", "work_of_adhesion_against_a_perfect_face_J_m2": 4.86, "work_of_parting_one_layer_within_the_wire_J_m2": 2.47, "found_by": "learned potentials' searches over translations and the number of the wire's formula units, with the lowest forms relaxed in r²SCAN. The orientation and termination were chosen, and the interface was kept sharp.", "antisites": "The clean interface already has Cu on or near sites of the crystal's Al (2.6 to 3.1 Å from the plane) and Al on a site of the crystal's Cu (3.6 Å from the plane). Sites here are named by their atoms in the clean cell. So a guest or vacancy in such an atom's place is really on the other sublattice, and its binding includes that antisite's removal, while the other element in its place restores the crystal's order."}, "doubts": ["Some of these results are doubtful; see the notes after them."], "in_the_perfect_crystal": [{"form": "interstitial", "r²SCAN": {"nearest_site_of_the_clean_cell_A": 1.35, "guest_to_neighbours_A": {"Al": [1.77, 1.77]}, "guest_Voronoi_volume_A3": 12.7, "largest_move_of_the_host_A": 0.42, "guest_Bader_charge_e": -1.06}}, {"form": "interstitial", "r²SCAN": {"nearest_site_of_the_clean_cell_A": 1.43, "guest_to_neighbours_A": {"Al": [1.81, 1.81], "Cu": [2.35, 2.35]}, "guest_Voronoi_volume_A3": 11.2, "largest_move_of_the_host_A": 0.38, "guest_Bader_charge_e": -1.05, "above_the_lowest_eV": 1.2}}], "at_the_interface": [{"form": "interstitial, 1.4 Å from the plane", "such_places_per_nm2": 0.93, "r²SCAN": {"nearest_site_of_the_clean_cell_A": 1.47, "guest_to_neighbours_A": {"Al": [1.85, 1.86], "Cu": [2.14]}, "guest_Voronoi_volume_A3": 14.2, "largest_move_of_the_host_A": 0.85, "guest_Bader_charge_e": -0.96, "segregation_energy_eV": -0.91}}, {"form": "interstitial, 1.4 Å from the plane", "such_places_per_nm2": 0.93, "r²SCAN": {"nearest_site_of_the_clean_cell_A": 1.3, "guest_to_neighbours_A": {"Al": [1.88, 1.95, 2.01], "Cu": [2.4, 2.93], "N": [2.52, 2.54, 2.59]}, "guest_Voronoi_volume_A3": 11.7, "largest_move_of_the_host_A": 1.12, "segregation_energy_eV": -0.63}}, {"form": "interstitial, 1.4 Å from the plane", "such_places_per_nm2": 0.93, "r²SCAN": {"nearest_site_of_the_clean_cell_A": 1.93, "guest_to_neighbours_A": {"Al": [1.87, 1.87], "Cu": [2.35, 2.83], "N": [2.57, 2.6, 2.64]}, "guest_Voronoi_volume_A3": 13.3, "largest_move_of_the_host_A": 0.45, "guest_Bader_charge_e": -0.98, "segregation_energy_eV": -0.56}}, {"form": "interstitial, 1.4 Å from the plane", "such_places_per_nm2": 0.93, "r²SCAN": {"nearest_site_of_the_clean_cell_A": 1.41, "guest_to_neighbours_A": {"Al": [1.89, 1.93, 2.07, 2.22], "N": [2.54, 2.56, 2.59]}, "guest_Voronoi_volume_A3": 11.3, "largest_move_of_the_host_A": 0.85, "segregation_energy_eV": -0.51}}, {"form": "interstitial, 1.3 Å from the plane", "such_places_per_nm2": 0.93, "r²SCAN": {"nearest_site_of_the_clean_cell_A": 1.93, "guest_to_neighbours_A": {"Al": [1.87, 1.87], "Cu": [2.37, 2.63], "N": [2.55, 2.59, 2.6]}, "guest_Voronoi_volume_A3": 13.3, "largest_move_of_the_host_A": 0.49, "guest_Bader_charge_e": -0.97, "segregation_energy_eV": -0.48}}, {"form": "interstitial, 1.4 Å from the plane", "such_places_per_nm2": 0.93, "r²SCAN": {"nearest_site_of_the_clean_cell_A": 1.41, "guest_to_neighbours_A": {"Al": [1.89, 1.94, 2.05, 2.21], "N": [2.54, 2.56, 2.59]}, "guest_Voronoi_volume_A3": 11.0, "largest_move_of_the_host_A": 0.85, "segregation_energy_eV": -0.47}}], "lowest_form": {"segregation_energy_eV": {"r²SCAN": -0.91, "PBEsol": -0.88, "RPBE": -0.83}, "agreement": "The methods agree on the sign. In r²SCAN, PBEsol and RPBE the interface binds the guest. They span 0.08 eV, or 9% of the largest."}, "cohesion": {"method": "The cell is parted between its two materials by 13 Å of vacuum, with a dipole correction, and relaxed. The change in the work of separation is the guest's energy on the faces less that in its lowest form at the interface (Rice and Wang's measure), so a positive one strengthens it and a negative one embrittles it. This is ideal brittle parting, with no plasticity, and it matters only as far as the guest gathers there. r²SCAN relaxed 4 forms on the faces, all but one from the potential. The two materials stay joined at the cell's second interface.", "lab_check": "This sort missed its lab check, of the sign of a guest's effect on adhesion. With the guest in the lowest form that counted on either face, r²SCAN (in some cases r²SCAN+rVV10) had the right sign in 12 of 13 cases where it lowers a measured adhesion, and in 6 of 11 where it raises one (3 of 11 before we found values on oxides' faces unsound, and stopped counting them). With the guest kept on the wire's face those were 9 of 13 and 9 of 11. Most of the measurements are loose, and a bare face can be far more reactive than a real one.", "doubts": ["Some of these results are doubtful; see the notes after them."], "with_the_guest_on_the_face_of_the_wire": {"form": "added, 0.8 Å beyond the outermost plane of the face of CuAl2", "r²SCAN": {"guest_to_neighbours_A": {"Al": [1.85, 1.9]}, "largest_move_of_the_host_A": 0.19, "change_in_work_function_eV": -0.09, "segregation_energy_eV": -1.43}, "change_in_work_of_separation_eV_per_guest": {"r²SCAN": -0.52, "PBEsol": -0.6, "RPBE": -0.67}, "at_this_coverage": {"r²SCAN": {"J_m2": -0.08, "percent_of_the_clean_work": -1.4}}, "agreement": "The methods agree on the sign. In r²SCAN, PBEsol and RPBE it lowers the work of this parting, which isn't the easiest. They span 0.15 eV, or 22% of the largest."}, "with_the_guest_on_the_face_of_the_other_material": {"form": "added, on an atom of Ta that has come out through the N layer of the face of TaN", "r²SCAN": {"guest_to_neighbours_A": {"Ta": [1.87]}, "largest_move_of_the_host_A": 0.06, "guest_Bader_charge_e": -0.66, "change_in_work_function_eV": 1.31, "segregation_energy_eV": -2.36}, "change_in_work_of_separation_eV_per_guest": {"r²SCAN": -1.46, "PBEsol": -1.5, "RPBE": -1.72}, "at_this_coverage": {"r²SCAN": {"J_m2": -0.22, "percent_of_the_clean_work": -3.9}}, "agreement": "The methods agree on the sign. In r²SCAN, PBEsol and RPBE it lowers the work of separation of the interface. They span 0.26 eV, or 15% of the largest."}, "notes_on_the_results": {"doubts": ["Relaxed again without the guest, the host of the form on the CuAl2 ends in another form, 0.96 eV below the clean parted cell in r²SCAN. The guest's energies there count from that host. If it takes that form only once the guest has gone, they're too high by as much.", "A form on the CuAl2 that relaxed about 0.1 eV lower than the one given there isn't counted, since in it the host slid or rebuilt.", "The host's moves on the faces count from a stored cell, which moves by up to 1.5 Å with no guest.", "Relaxed again without the guest, the host of the form on the TaN ends in another form, 1.82 eV below the clean parted cell in r²SCAN. The guest's energies there count from that host. If it takes that form only once the guest has gone, they're too high by as much.", "In r²SCAN, on the faces, the cell without the guest is magnetic, which may be an artefact.", "The clean CuAl2 parts more easily within itself, so this isn't where the joint would break, and its own atoms may also gain by staying on the other face.", "So its faces are metastable, and the value of a guest that disturbs them is unsure by up to about 1.8 eV."]}}, "structure": {"about": "The lowest form at the interface, relaxed in r²SCAN, in Å, from the guest outwards. The interface is normal to z.", "cell": [[6.001, 6.001, 0.0], [-12.001, 6.001, 0.0], [1.547, -1.258, 23.651]], "atoms": "F 0.00 0.00 0.00; Al -0.43 -1.56 0.90; Al 1.57 0.46 0.89; Cu 0.78 0.13 -1.98; N 1.24 -1.21 1.94; N -1.58 -0.50 2.05; N 0.52 1.61 2.04; Cu -1.82 -2.32 -1.04; Cu 2.30 1.88 -1.09; Al 0.71 -2.76 -1.44; Cu -1.96 1.92 -1.83; Al -3.07 -0.87 0.86; Al 0.90 3.10 0.88; Al 2.96 -0.76 -1.41; Ta 0.03 0.00 3.40; Al -2.59 -0.41 -2.19; Al 2.40 -2.36 0.83; Cu 0.33 2.59 -2.42; N -0.73 -3.25 1.98; N 3.26 0.76 1.98; Al -0.68 0.64 -3.79; N -2.40 2.42 2.04; Al 1.27 -1.36 -3.79; Ta -2.73 0.77 3.41; Ta -0.75 2.76 3.41; Al 3.64 2.38 0.95; Ta -1.95 -2.03 3.46; Al -3.88 1.98 0.96; Al -1.96 3.91 0.98; Ta 2.06 1.98 3.46; Ta 0.85 -2.81 3.42; Al 0.45 -4.41 0.88; Ta 2.84 -0.82 3.42; Al 2.27 1.51 -3.62; Al 4.43 -0.42 0.90; Cu -4.29 1.07 -1.18; Al -0.94 4.33 -1.29; Al -1.66 -2.58 -3.52; N -3.53 -2.44 2.02; N -4.32 0.35 1.97; N -0.33 4.36 1.98; Cu -4.48 -1.55 -1.07; N 2.06 -4.01 1.92; N 4.05 -2.03 1.93; Al 4.78 1.30 -1.30; N -1.56 -0.42 4.87; N 0.44 1.58 4.87; N 1.24 -1.22 4.86; Al 3.50 -3.56 -1.44; Al -3.71 3.61 -1.30; Al -1.77 3.58 -3.73; Cu -2.72 -0.44 -4.74; Al -3.78 1.66 -3.65; Cu 0.26 2.63 -4.89; Al -5.80 -0.15 0.83; Cu 0.29 -3.39 -4.78; N -0.74 -3.22 4.87; N -2.36 2.38 4.86; N 3.25 0.77 4.87; Cu 3.27 -0.39 -4.91; Al 5.62 -1.27 -1.37; Ta -4.74 -1.23 3.45; Al 2.21 -4.33 -3.60; Ta 4.86 1.17 3.44; Al 4.23 -2.31 -3.70; Ta -3.56 3.59 3.43; Al -4.81 -1.37 -3.59; Ta 3.65 -3.62 3.40; Al -0.67 -1.36 -5.99; Al 3.27 -5.21 0.79; Al 5.25 -3.25 0.80; Al 1.26 0.60 -6.07; Ta 0.05 -0.02 6.32; N 6.05 -0.03 1.94; N -5.18 3.17 1.92; N -3.14 5.21 1.90; Al -1.81 1.65 -5.95; Al 5.29 0.47 -3.74; N -3.56 -2.41 4.90; N -4.35 0.38 4.87; N -0.35 4.38 4.87; N 2.05 -4.02 4.85; N 4.04 -2.02 4.84; Ta -5.56 1.57 3.41; Cu -2.70 5.71 -2.38; Ta 5.65 -1.63 3.41; Cu -5.82 2.65 -2.43; Cu -6.78 0.80 -1.10; Al 2.37 -2.37 -6.07; Ta -1.95 -2.02 6.34; Ta 2.04 1.98 6.34; Ta -2.75 0.78 6.33; Ta -0.75 2.78 6.34; Ta 2.84 -0.82 6.31; Ta 0.85 -2.82 6.32; Al -3.69 -2.43 -5.86; Al 7.24 -1.20 0.84; Al 4.20 1.74 -5.91; N -7.15 1.17 1.96; Cu 7.39 0.70 -1.21; Al -4.74 4.67 -3.63; Al -4.74 0.52 -5.93; Al -0.66 4.67 -6.00; Al -6.71 0.63 -3.64; N 6.05 -0.02 4.85; N -5.16 3.17 4.85; Cu -2.72 -0.56 -7.26; N -3.15 5.19 4.85; Al -3.65 3.51 -5.91; Cu 0.30 2.71 -7.29; Cu -2.70 5.65 -4.83; N -1.56 -0.41 7.77; N 1.24 -1.22 7.74; N 0.44 1.58 7.77; Cu 0.34 -3.28 -7.24; Cu -5.76 2.64 -4.88; Ta -4.75 -1.22 6.34; Ta 4.85 1.18 6.31; Ta -3.55 3.58 6.31; Cu 3.25 -0.19 -7.43; Al -0.65 0.58 -8.07; Ta 3.65 -3.63 6.31; Al 5.20 -1.45 -6.19; Ta -7.55 -0.41 3.41; Ta 7.66 0.39 3.41; N -0.74 -3.22 7.75; N 3.24 0.78 7.73; N -2.36 2.38 7.77; Ta -5.55 1.57 6.32; Ta 5.65 -1.63 6.29; N -7.15 1.18 4.85; N -3.56 -2.41 7.77; Al 1.39 -1.46 -8.66; N -4.35 0.39 7.77; N -0.35 4.36 7.77; N 4.03 -2.02 7.72; Al 2.58 2.16 -8.29; N 2.05 -4.02 7.75; Al -3.51 1.65 -8.17; Ta 0.04 -0.01 9.23; Al 7.19 0.49 -5.87; Al -1.26 -2.22 -9.02; Al 2.46 -4.29 -7.99; Cu -2.65 5.55 -7.21; Cu -5.67 2.46 -7.28; Al -1.48 3.89 -8.69; Ta -1.96 -2.04 9.24; Ta 2.86 -0.82 9.20; Ta 2.06 1.99 9.24; Ta -2.75 0.78 9.25; Ta 0.86 -2.85 9.23; Ta -0.75 2.77 9.30; Al -4.86 -1.19 -8.36; Al 5.57 0.59 -8.00; N 6.04 -0.01 7.72; Ta -7.55 -0.43 6.31; Al -7.72 1.65 -6.01; Ta 7.65 0.38 6.31; Cu 0.47 2.54 -9.74; Cu -0.20 -0.19 -10.18; Cu -2.98 -0.45 -9.79; N 4.85 -4.82 7.73; Al 4.10 -1.33 -9.40; Cu -1.90 1.71 -10.05; Cu 2.19 0.45 -10.15; Ta 4.83 1.18 9.16; Al -4.72 4.57 -8.10; Cu 0.78 -3.76 -9.72; Ta -4.73 -1.23 9.28; Ta -3.58 3.63 9.21; Ta 3.68 -3.63 9.20; N 6.84 -2.82 7.73; N 0.50 1.55 10.59; N -1.53 -0.47 10.61; N 1.26 -1.23 10.64; Ta 5.63 -1.61 9.14; Ta -5.59 1.59 9.23; Cu 4.43 1.36 -10.02; N -2.47 2.41 10.55; N 3.27 0.78 10.59; Al -6.83 0.78 -8.74; N -0.75 -3.27 10.63; Cu 3.44 -3.62 -10.08; N -3.54 -2.41 10.58; Al -3.65 3.41 -10.27; N -0.34 4.43 10.59; N 4.07 -2.02 10.57; N 2.13 -3.99 10.63; N -4.34 0.41 10.80; Cu -2.94 5.83 -9.66; Al -0.40 -1.70 11.63; N 8.83 -0.81 7.73; Al 1.71 0.46 11.63; Cu -6.07 3.00 -9.70; Ta -7.55 -0.44 9.19; Cu -1.39 3.75 -11.27; Ta 7.61 0.39 9.25; N 5.96 -0.02 10.55; Al 2.55 -2.41 11.62; Al 6.56 -0.23 -10.34; Al -4.90 -1.50 -11.22; Al -4.26 1.11 -11.61; Al -4.07 2.19 11.59; Cu -1.98 3.96 11.76; N 4.83 -4.90 10.61; Al 4.85 1.15 11.74; N 6.78 -2.76 10.57; Al 5.63 -1.60 11.71; Al -6.00 -0.08 11.66; Al 3.18 -5.26 11.61; N 8.83 -0.76 10.53"}, "notes_on_the_results": {"doubts": ["The clean interface is only metastable. "]}, "run_times": ["relaxations with the learned potential PET-MAD, which propose the guest's sites, 4 runs (96 to 210 atoms): 138 to 1,134 s each on 16 vCPUs (AMD EPYC, Intel Xeon).", "r²SCAN relaxation, 3 runs (96 to 97 atoms): 118 to 121 s each on 8 vCPUs (AMD EPYC).", "r²SCAN single point, with a search for lower electronic states, in the DFT code, 3 runs (96 to 97 atoms): 535 to 624 s each on 8 vCPUs (AMD EPYC).", "PBEsol stresses of the perfect crystal, for its lattice, in the DFT code (6 atoms): 51 s on 16 vCPUs (AMD EPYC).", "PBEsol single point, with a search for lower electronic states, in the DFT code, 2 runs (96 to 97 atoms): 182 to 199 s each on 8 vCPUs (AMD EPYC).", "RPBE stresses of the perfect crystal, for its lattice, in the DFT code (6 atoms): 49 s on 16 vCPUs (AMD EPYC).", "RPBE single point, with a search for lower electronic states, in the DFT code, 2 runs (96 to 97 atoms): 186 to 209 s each on 8 vCPUs (AMD EPYC).", "r²SCAN relaxation, 12 runs (210 to 211 atoms): 347 to 1,621 s each on 16 vCPUs (AMD EPYC, Intel Xeon).", "r²SCAN single point, with a search for lower electronic states, in the DFT code, in which at least one calculation stopped for want of memory: 214 s on 16 vCPUs (Intel Xeon).", "r²SCAN single point, with a search for lower electronic states, in the DFT code (210 atoms): 786 s on 32 vCPUs (AMD EPYC).", "r²SCAN relaxation, 11 runs (210 to 211 atoms): 18 to 60 s each on one H100.", "r²SCAN single point, with a search for lower electronic states, in the DFT code, 11 runs (210 to 211 atoms): 64 to 364 s each on one H100.", "PBEsol single point, with a search for lower electronic states, in the DFT code, 7 runs (210 to 211 atoms): 32 to 82 s each on one H100.", "RPBE single point, with a search for lower electronic states, in the DFT code, 7 runs (210 to 211 atoms): 33 to 86 s each on one H100."]}